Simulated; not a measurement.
{"formula": "BaPd4Ge", "space_group": "C2/m", "property": "plasma frequency and Fermi velocity", "method": {"name": "r²SCAN", "program": "The DFT code and BoltzTraP2 26.3.1", "known_error": "In our tests on 28 metals, its plasma frequencies missed the measured ones by 13% in the median and were mostly too high, most of all in the magnets Fe and FeSn, at 1.7 and 2.6 times the measured."}, "notes": ["BoltzTraP2 interpolated the bands from 5010 irreducible k-points. The sums over the Fermi surface are at 300 K, without spin–orbit coupling. The plasma frequency is Drude's, unscreened. All electrons are taken to have one mean free path λ, which isn't calculated. Correlations that make electrons heavier are left out."], "structure": {"cell": {"a": 10.405, "b": 7.148, "c": 6.785, "beta": 108.78}, "sites": [["Ba", "4i", 0.1682, 0, 0.7833], ["Pd", "4g", 0, 0.2953, 0], ["Pd", "4i", 0.1818, 0, 0.2439], ["Pd", "8j", 0.1182, 0.3052, 0.4359], ["Ge", "4i", 0.4196, 0, 0.249]], "relaxed_in": "r²SCAN", "starting_structure": "a calculated one from the Alexandria database"}, "values": {"plasma_frequency_eV": 2.95, "rms_fermi_velocity_1e5_m_per_s": 3.66, "resistivity_times_mean_free_path_1e-16_ohm_m2": 23.0, "lowest_plasma_frequency_eV": 2.5, "highest_plasma_frequency_eV": 3.53, "resistivity_times_mean_free_path_along_best_axis_1e-16_ohm_m2": 16.8, "resistivity_times_mean_free_path_along_worst_axis_1e-16_ohm_m2": 28.5}, "ground_state": {"method": "r²SCAN", "program": "dft", "energy_above_hull_meV_per_atom": 78, "magnetic_order": "none"}, "notes_on_the_results": {"notes": ["The plasma frequency is 3.53 eV at 6° from a, 2.73 along b and 2.50 at 6° from the normal to the ab plane, with a root mean square of 2.95. On their own k-mesh, these sums have 0.50 states per eV and atom at the Fermi level.", "The resistivity times λ is 16.8 × 10⁻¹⁶ Ω m² at 8° from a, 27.7 at 8° from the normal to the ab plane and 28.5 along b, with a harmonic mean of 23.0."]}, "run_times": {"this_property": ["r²SCAN single point with band energies, 15 runs (12 atoms, 192 k-points): from 13 s (bands at 270 k-points) to 89 s (bands at 835 k-points) on 16 vCPUs, summing to 12 min.", "BoltzTraP2, band interpolation and Boltzmann transport, 4 runs (12 atoms, 5 bands): from 3 s (114 irreducible k-points) to 17 s (1,859 irreducible k-points) on 4 vCPUs (AMD EPYC), summing to 29 s.", "BoltzTraP2, band interpolation and Boltzmann transport (12 atoms, 5 bands, 5,010 irreducible k-points): 53 s on 32 vCPUs (AMD EPYC).", "Together these used 3.7 vCPU-hours."]}}